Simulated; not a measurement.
{"formula": "FePdPtCu", "space_group": "I-4m2", "property": "relaxed structure and formation energy", "method": {"name": "r²SCAN", "program": "our DFT code", "known_error": "On magnetic metals in our tests, it missed measured formation enthalpies by 0.08 eV per atom and volumes by 2% on average. Its competing phases and elements may have used any of our builds. Put on one zero, their energies agreed within 0.13 meV per atom in nine of ten, but about one magnetic run in fifty ended in another state."}, "notes": ["A learned potential took the relaxation's first steps, and DFT finished it. No distortion of lower symmetry was looked for, except any that an order of spins or orbitals brings, so the crystal may be unstable against one.", "The values with spin–orbit coupling rest on a further run, with no atom moved and the spins started along c. All the others leave it out. In our tests on six compounds, our DFT code and VASP differed by 0.01 eV per atom on average in the coupling's effect on the formation energy.", "The hull is built from a list of measured and predicted phases of these elements, in the same method. Most of those were relaxed by a learned potential and then loosely by DFT, which in a few left the potential's cell as it was.", "In our tests the cohesive energies of 22 transition metals missed by 0.4 eV per atom on average, and a compound carries its elements' errors in proportion.", "The states at the Fermi level are averaged over about 0.1 eV.", "Our list of phases has no other structure of this formula, so none was compared.", "r²SCAN puts the magnetic metals Cr, Fe and Co too low in energy beside many of their compounds, so one that has been made can seem unstable, most of all where that element is among its competing phases. In our tests, the formation energies of CoSb, Co₂P, Zr₂Co, HfCo₂, FeGe, FeSi and Cr₃Si lay about 0.1 to 0.2 eV per atom above measured ones, but those of Pt's alloys with Cr or Fe (CrPt₃, FePt, FePt₃ and Fe₃Pt) lay about as far below.", "r²SCAN can give a metal moments that are too large, or that the real one lacks, and can choose the wrong order."], "structure": {"cell": {"a": 3.956, "c": 6.943}, "sites": [["Fe", "2a", 0, 0, 0], ["Pd", "2c", 0, 0.5, 0.25], ["Pt", "2d", 0, 0.5, 0.75], ["Cu", "2b", 0, 0, 0.5]], "relaxed_in": "r²SCAN", "before_relaxation": {"source": "a calculated one from the Alexandria database", "space_group": "F-43m", "cell": {"a": 6.074}, "sites": [["Fe", "4a", 0, 0, 0], ["Pd", "4c", 0.25, 0.25, 0.25], ["Pt", "4d", 0.75, 0.75, 0.75], ["Cu", "4b", 0.5, 0.5, 0.5]]}}, "values": {"formation_energy_eV_per_atom": -0.259, "energy_above_hull_meV_per_atom": 0, "cohesive_energy_eV_per_atom": 4.84, "band_gap_eV": 0.0, "states_at_fermi_level_per_eV_per_atom": 0.4, "unenhanced_sommerfeld_coefficient_mJ_per_K2_per_mol_of_atoms": 0.93, "density_g_per_cm3": 12.86, "volume_Å3_per_atom": 13.58, "magnetic_order": "ferromagnetic", "kind_of_order_is_decided_in_this_method": true, "net_moment_μB_per_formula_unit": 4.02, "formation_energy_with_spin_orbit_eV_per_atom": -0.249, "band_gap_with_spin_orbit_eV": 0.0, "states_at_fermi_level_with_spin_orbit_per_eV_per_atom": 0.4, "dimensions_of_bonding": 3, "is_polar": false, "nearest_neighbours_Å": {"Fe–Pd": 2.63, "Fe–Pt": 2.63, "Pd–Cu": 2.63}, "neighbours": {"Fe": "4 Pd at 2.63 Å, 4 Pt at 2.63 Å and 4 Cu at 2.80 Å [cuboctahedron]", "Pd": "4 Fe at 2.63 Å, 4 Cu at 2.63 Å and 4 Pt at 2.80 Å [cuboctahedron]", "Pt": "4 Fe at 2.63 Å, 4 Cu at 2.63 Å and 4 Pd at 2.80 Å [cuboctahedron]", "Cu": "4 Pd at 2.63 Å, 4 Pt at 2.63 Å and 4 Fe at 2.80 Å [cuboctahedron]"}, "shortest_distances_of_other_pairs_Å": {"Fe–Fe": 3.96, "Pd–Pd": 3.96, "Pt–Pt": 3.96, "Cu–Cu": 3.96}, "lowest_mixture_of_other_formulas": [{"formula": "FePd4Cu3", "space_group": "P4/mmm", "share_of_atoms": 0.5, "formation_energy_eV_per_atom": -0.161, "structure_is_from": "Alexandria"}, {"formula": "FePt", "space_group": "P4/mmm", "share_of_atoms": 0.25, "formation_energy_eV_per_atom": -0.341, "structure_is_from": "the Materials Project"}, {"formula": "FePt2Cu", "space_group": "I4/mmm", "share_of_atoms": 0.25, "formation_energy_eV_per_atom": -0.327, "structure_is_from": "OQMD"}], "energy_above_that_mixture_meV_per_atom": -12}, "notes_on_the_results": {"notes": ["The crystal's relaxation began in space group F-43m with 4 atoms in the primitive cell, and didn't keep that symmetry.", "The formation energy is relative to ferromagnetic bcc Fe, fcc Pd (ferromagnetic in r²SCAN, unlike the real metal; the moments lower that metal by about 10 meV per Pd atom), fcc Pt and fcc Cu.", "The relaxed crystal is itself among the listed phases, one from Alexandria."]}, "run_times": {"relaxation_and_ground_state": ["The learned potential PET-OMat, first guess at the structure, which DFT may not use (4 atoms): 6 s on 4 vCPUs (AMD EPYC).", "Our DFT code, r²SCAN single point, 12 runs: from 6 s (4 atoms, 8×8×8 k-mesh, light settings) to 90 s (8 atoms, 810 k-points, spin-polarised) on 4 vCPUs (Intel Xeon), summing to 7.3 min.", "Our DFT code, r²SCAN relaxation (4 atoms, 9×9×9 k-mesh, spin-polarised, 4 steps): 17 s on 4 vCPUs (Intel Xeon).", "Our DFT code, r²SCAN relaxation, 4 runs (spin-polarised): from 18 s (8 atoms, 384 k-points, 5 steps) to 30 s (8 atoms, 360 k-points, 8 steps) on 16 vCPUs (Intel Xeon), summing to 93 s.", "Our DFT code, r²SCAN single point with band energies (4 atoms, 3,888 k-points, bands at 336 k-points, spin-polarised): 28 s on 16 vCPUs (Intel Xeon).", "Our DFT code, r²SCAN single point with density of states (4 atoms, 15×15×15 k-mesh, spin-polarised): 17 s on 16 vCPUs (Intel Xeon).", "Our DFT code, r²SCAN+SOC single point with density of states (4 atoms, 15×15×15 k-mesh): 50 s on 16 vCPUs (Intel Xeon).", "Together these used 81 vCPU-minutes."]}}